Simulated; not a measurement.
{"formula": "Ta2Te3Se", "space_group": "P-6m2", "property": "a calculation that gave no result", "of": {"calculation": "magnetocrystalline anisotropy", "settings": {"functional": "r2SCAN", "self-consistent": false}}, "method": {"name": "magnetocrystalline anisotropy, for the crystal as relaxed in r²SCAN+rVV10", "program": "dft"}, "notes": ["The remaining notes are on the crystal's structure and ground state.", "The magnetic orders were compared without spin–orbit coupling, which is strong on Ta, and can change which is lowest.", "r²SCAN+rVV10 can give a metal moments that are too large, or that the real one lacks, and can choose the wrong order."], "caution": "The crystal's structure or ground state is in some doubt; see the notes after the results.", "structure": {"cell": {"a": 3.621, "c": 27.703}, "sites": [["Ta", "1a", 0, 0, 0], ["Ta", "1b", 0, 0, 0.5], ["Ta", "2h", "1/3", "2/3", 0.2435], ["Te", "2g", 0, 0, 0.177], ["Te", "2g", 0, 0, 0.3101], ["Te", "2h", "1/3", "2/3", 0.4335], ["Se", "2h", "1/3", "2/3", 0.0583]], "relaxed_in": "r²SCAN+rVV10", "starting_structure": "a calculated one from the Alexandria database"}, "ground_state": {"method": "r²SCAN+rVV10", "program": "dft", "energy_above_hull_meV_per_atom": 38, "magnetic_order": "ferromagnetic", "kind_of_order_is_decided_in_this_method": false}, "notes_on_the_results": {"notes": ["The anisotropy is not settled, since the spins' response to spin–orbit coupling could not be solved.", "The remaining notes are on the crystal's structure and ground state.", "The crystal's relaxation began in space group P3m1 with 12 atoms in the primitive cell, and ended within 0.03 Å of the higher symmetry of space group P-6m2.", "The magnetic order is undecided, since the lowest states are too close to rank with confidence.", "The Ta ions lie on a symmetry axis and, by a rough count from the net moment, may have their d level partly filled, and no run started from a Jahn–Teller distortion that alternates from ion to ion. So r²SCAN+rVV10 could have missed a gap that needs such a distortion, or an order of the orbitals or charges.", "Spin–orbit coupling takes the ground state's density of states at the Fermi level from 0.43 to 0.63 per eV per atom. So large a change may come from a sharp peak, and is then unreliable."]}, "run_times": {"this_calculation": ["r²SCAN single point with force-theorem magnetic anisotropy, stopped by an error (12 atoms, 144 k-points, spin-polarised): 78 s on 16 vCPUs (AMD EPYC)."]}}